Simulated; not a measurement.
{"formula": "Ba2VN3", "space_group": "Cmce", "property": "point defect", "of": {"defect": "Mo on V's site"}, "method": {"name": "r²SCAN supercell at one k-point, searched from several starting structures in PBEsol, relaxed in VASP, given its energies by single points in our DFT code, corrected for its size, and set against HSE06's band edges", "program": "VASP 6.6.1 for the supercells' structures, with our DFT code for their energies, our DFT code for the band edges and the permittivity, and pydefect 0.10.1 for the correction", "known_error": "Twenty donors' levels were 0.15 eV from measured ones on average, but the seven deeper than 0.1 eV were 0.4 off and the worst 1.4; formation energies were 0.5 eV off for Schottky and Frenkel pairs, nearly all in halides, and a like calculation of neutral oxygen vacancies was 0.8 eV off. All those tests but the oxygen vacancies' had VASP's energies for the supercells, and not our DFT code's. The cells weren't relaxed again in our DFT code, which would usually change the energies only slightly."}, "notes": ["Charges from +1 to −1 were calculated, in a supercell of 72 atoms whose images lie 10.6 Å apart. There, at one mean-value k-point, away from Γ, VASP relaxed ten defect structures with PBEsol, and then, with r²SCAN, the best at each charge that the defect held. A relaxation stops, often at its first step in the second functional, once it is predicted to gain under 4 meV more in the first or 8 meV in the second, and that gain is counted. One that runs out of steps may have up to 50 meV left. The size correction (after Kumagai and Oba) uses a static permittivity of 18 to 26 by axis.", "The remaining notes are on the crystal's structure and ground state.", "The gap in r²SCAN is typically 20 to 30% too narrow, by our tests."], "caution": "Some of these results are doubtful; see the notes after them.", "values": {"host_band_gap_eV": 2.4, "stable_charges": [1, 0], "further_charges_may_be_stable": true, "transition_levels": [{"charges": "+1/0", "above_valence_band_eV": 2.29, "below_conduction_band_eV": 0.11, "kind": "probably a shallow donor"}], "formation_energy_with_fermi_level_at_valence_band_top_eV": {"+1": -1.9, "0": 0.4}, "formation_energy_with_fermi_level_in_mid_gap_eV": -0.69, "growth_for_these_energies": {"favours_the_defect": "most", "chemical_potentials_from_elements_at_0_K_eV": {"Mo": -0.01, "V": -1.63}, "in_equilibrium_with": ["solid VN from the Materials Project", "solid Ba₅Mo₂N₇ (structure by analogy)"]}, "unpaired_electrons": {"+1": 0, "0": 1}}, "structure": {"cell": {"a": 5.885, "b": 11.576, "c": 12.998}, "sites": [["Ba", "8f", 0, 0.0558, 0.1456], ["Ba", "8f", 0, 0.1411, 0.5775], ["V", "8f", 0, 0.245, 0.3321], ["N", "8e", 0.25, 0.277, 0.25], ["N", "8f", 0, 0.0961, 0.3658], ["N", "8f", 0, 0.1665, 0.9426]], "relaxed_in": "r²SCAN", "starting_structure": "a calculated one from the Materials Project"}, "ground_state": {"method": "r²SCAN", "program": "our DFT code", "energy_above_hull_meV_per_atom": 0, "magnetic_order": "none"}, "notes_on_the_results": {"notes": ["Aligned by the mean electrostatic potential, HSE06's valence-band top lies 0.40 eV below r²SCAN's, and its conduction-band bottom 0.26 eV above r²SCAN's, whose gap is 1.75 eV with the supercell's settings. Unless it is said below, a deep level stays put while those edges move, so its depth changes by that edge's shift.", "The formation energies and levels are from single points in our DFT code with r²SCAN, at the same k-point, on the structures that VASP relaxed: the perfect cell's and the defect's at charges of +1, 0 and −1. The elements' energies are our DFT code's too, as the chemical potentials are. The structures, the spins and the orbitals that decide which states count are VASP's. So are r²SCAN's own gap and band edges above.", "At a charge of 0 the electron has a wide orbital made of the band's own states, so that electron's energy is counted from the conduction-band bottom, and moves with it from r²SCAN to HSE06.", "At a charge of +1, it has 4 N at 1.82 to 1.89 Å, where V had 4 N at 1.76 to 1.86 Å. At a charge of 0, with one unpaired electron and 71% of the atoms' spin on five V and one Mo, it has 4 N at 1.83 to 1.90 Å, where V had 4 N at 1.76 to 1.86 Å.", "Where Mo has a partly filled d or f shell, its levels are less sure, since r²SCAN misplaces such a shell. At a charge of −1 the extra electrons spread widely from each of the search's usual starting structures that settled in PBEsol, whose conduction band lies too low. So four distorted starting structures were relaxed again at a k-point where that band lies 0.25 eV higher. None gave a settled structure with those electrons localised in the gap. A DX centre isn't ruled out.", "With the Fermi level at the valence-band top, the formation energy is 2.96 eV at a charge of −1. By these runs that charge is never stable, and in a larger cell the defect may not keep it.", "N₂ is taken as no richer than at 1000 K and 1 bar, and all else is at 0 K. With the Fermi level less than 1.90 eV above the valence-band top its energy is below zero, so it would form until it had pushed the Fermi level back.", "The level (+1/0) is probably shallow, since nearly all of its depth is the correction for the cell's size. Only the nearest neighbours are listed, so longer bonds may be left out. HSE06 often makes so wide a gap too narrow, by a few tenths of an eV or, in the widest, by over 2 eV, so levels may lie further from one edge or both than is given, and one just inside the true gap may be missed. The edges' error also passes into the formation energies of charged states, and of those with a shallow or localised carrier.", "The remaining notes are on the crystal's structure and ground state.", "Learned potentials relaxed some other structures of this formula and put them higher, and DFT didn't calculate them, so one may still be lower."]}, "run_times": {"this_property": ["Our DFT code, r²SCAN single point (24 atoms, 24 k-points): 13 s on 4 vCPUs (AMD EPYC).", "Our DFT code, HSE06 single point with band energies (24 atoms, 24 k-points, bands at 1 k-point): 3.1 min on 16 vCPUs (AMD EPYC).", "Our DFT code, r²SCAN single point with band energies (24 atoms, 75 k-points, bands at 4 k-points): 8 s on 16 vCPUs (AMD EPYC).", "Our DFT code, r²SCAN DFPT Γ-point phonons, permittivity and Born charges with their ground state (24 atoms, 48 k-points, further k-points of its own for the field's response): 1.9 min on 16 vCPUs (AMD EPYC).", "pydefect, finite-size charge corrections, 11 runs: 2 s each on 4 vCPUs, summing to 22 s.", "Our DFT code, r²SCAN single point, 4 runs (72 atoms, 1 k-point): from 20 s (charged cell) to 1.8 min (spin-polarised) on 4 vCPUs (Intel Xeon), summing to 2.9 min.", "Its runs, timed or not, include those on the perfect crystal, and any on an element, but not those behind its hull of competing phases."]}}